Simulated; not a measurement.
{"formula": "Cr3Sn2Se6", "space_group": "C2/m", "property": "magnetic ground state among collinear orders", "method": {"name": "r²SCAN", "program": "dft", "known_error": "On metals of V to Ni other than oxides and halides in our tests, it told rightly whether a magnet has a net moment or is an antiferromagnet in 82 of 96, made strong magnets' net moments 14% too large on average, and gave moments to 13 of 22 that have no magnetic order. Its competing phases and elements may have used any of our builds. Put on one zero, their energies agreed within 0.13 meV per atom in nine of ten, but about one magnetic run in fifty ended in another state."}, "notes": ["The moments are spins alone, and a site's is that within a sphere whose radius is about 0.4 of its atom's shortest bond.", "A label such as Cr1 counts that element's sites, in the structure's order.", "The values with spin–orbit coupling rest on a further run, with no atom moved and the spins started along c. All the others leave it out.", "The polarisation is averaged over about 0.1 eV.", "Moments that are too large can reverse the polarisation's sign, as they do in iron.", "In our tests r²SCAN made most magnetic metals' net moments too large, a few by over half. A weak moment can be several times too large, and even a large one may not be real.", "Without a U, r²SCAN can turn an insulating sulfide or selenide with moments into a metal, as r²SCAN did GaV₄S₈ in our tests, though most such metals had no gap in HSE06 either."], "caution": "Some of these results are doubtful; see the notes after them.", "values": {"magnetic_order": "ferromagnetic", "kind_of_order_is_decided_in_this_method": true, "net_moment_μB_per_formula_unit": 10.04, "magnetisation_T": 0.46, "site_moments_μB": {"Cr1": 3.28, "Cr2": 3.23, "Se1": -0.11, "Se2": -0.12}, "spin_polarisation_at_fermi_level_percent": 94, "with_spin_orbit": {"sizes_of_spin_moments_μB": {"Cr": 3.24}, "net_spin_moment_μB_per_formula_unit": 10.05}, "without_it_on_the_same_k_points": {"sizes_of_spin_moments_μB": {"Cr": 3.24}, "net_spin_moment_μB_per_formula_unit": 10.05}, "list_of_orders": [{"order": "parallel spins", "energy_meV_per_magnetic_atom": 0}, {"order": "spins opposed in none of the Cr2–Cr2 pairs at 3.81 Å, none of the Cr1–Cr2 pairs at 3.81 Å, half of the Cr2–Cr2 pairs at 7.05 Å and half of the Cr1–Cr1 pairs at 7.08 Å", "energy_meV_per_magnetic_atom": 35}, {"order": "spins opposed in none of the Cr2–Cr2 pairs at 3.81 Å, half of the Cr1–Cr2 pairs at 3.81 Å, none of the Cr2–Cr2 pairs at 7.05 Å and none of the Cr1–Cr1 pairs at 7.08 Å", "energy_meV_per_magnetic_atom": 59}, {"order": "spins opposed in all of the Cr2–Cr2 pairs at 3.81 Å, all of the Cr1–Cr2 pairs at 3.81 Å, none of the Cr2–Cr2 pairs at 7.05 Å and all of the Cr1–Cr1 pairs at 7.08 Å", "energy_meV_per_magnetic_atom": 66}]}, "structure": {"cell": {"a": 6.627, "b": 11.487, "c": 7.085, "beta": 108.57}, "sites": [["Cr", "2a", 0, 0, 0], ["Cr", "4g", 0, 0.3316, 0], ["Sn", "4h", 0, 0.1677, 0.5], ["Se", "4i", 0.2632, 0, 0.8005], ["Se", "8j", 0.2359, 0.1693, 0.2101]], "relaxed_in": "r²SCAN", "starting_structure": "a calculated one from the Alexandria database"}, "ground_state": {"method": "r²SCAN", "program": "dft", "energy_above_hull_meV_per_atom": 70}, "notes_on_the_results": {"notes": ["By their coarse meshes of k-points, the list's energies can be several meV off.", "This is the lowest state found from 15 collinear starts. The list's distances and energies, per Cr, are from rougher runs with fewer k-points, on the structure relaxed from parallel spins. With the two compared states relaxed and with the full k-points, the best other state of short period (spins opposed in none of the Cr2–Cr2 pairs at 3.81 Å, all of Cr1–Cr2 at 3.81 Å, none of Cr2–Cr2 at 7.05 Å and none of Cr1–Cr1 at 7.08 Å) lies 71 meV per Cr higher. An order that turns over less often, as with two layers up and two down, or unevenly, as with one spin in four, lies closer to parallel spins, at +35 meV per Cr with the full k-points, but isn't counted as the best other state. At least one more order whose period is longer than the shortest in its direction lies closer too, and isn't counted either. The list leaves out further states, from +66 up.", "It isn't a half-metal: the minority spin has a gap of 0.84 eV, but the Fermi level lies 0.30 eV below it."]}}